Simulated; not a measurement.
{"formula": "AgPbPuSe3", "space_group": "P2_1/m", "property": "electric field gradients and quadrupole couplings", "method": {"name": "r²SCAN+rVV10", "program": "dft", "known_error": "In our tests on 74 crystals, none a known magnet or with a U, 83 quadrupole couplings lay typically 10% from the measured ones, but small ones can be far off, and in four salts with nearly degenerate d orbitals Fe's Mössbauer splittings were mostly 1.6 to 3 times too large."}, "notes": ["The gradients are for atoms at rest. Vzz is the tensor's principal value of largest size. A site's number counts its element's sites in the structure's order.", "Spin–orbit coupling is left out, which can move the gradients at and beside Pb and Pu. In our tests it moved some heavy elements' by next to nothing, and Bi's in Bi₂Se₃ by over half.", "We haven't compared a gradient at Pb with measurement, so the known error doesn't cover it.", "The gradients are those of the magnetic state, whose order, uneven filling of the orbitals or slight distortion can give a site a gradient or an asymmetry that the structure's symmetry forbids. Where it makes a site's atoms differ, the largest is given.", "The remaining notes are on the crystal's structure and ground state.", "A partly filled 5f shell has several states in r²SCAN, and a calculation can end in one that is up to 0.1 eV per atom above the lowest, with another gap and another ranking of the magnetic orders.", "r²SCAN puts the filled 5f levels of plutonium too high and the empty ones too low, so the real gap may be much wider than r²SCAN's.", "The ground state's two gaps alone don't show whether spin–orbit coupling has inverted the bands.", "r²SCAN+rVV10 can choose the wrong magnetic order, or give one to a crystal that really has none."], "caution": "Some of these results are doubtful; see the notes after them.", "structure": {"cell": {"a": 8.45, "b": 4.217, "c": 9.166, "beta": 103.16}, "sites": [["Ag", "2e", 0.0888, 0.25, 0.0779], ["Pb", "2e", 0.1914, 0.25, 0.7333], ["Pu", "2e", 0.6742, 0.25, 0.6706], ["Se", "2e", 0.0999, 0.25, 0.3715], ["Se", "2e", 0.5697, 0.25, 0.3424], ["Se", "2e", 0.7452, 0.25, 0.9946]], "relaxed_in": "r²SCAN+rVV10", "starting_structure": "a calculated one from the Alexandria database"}, "values": {"sites": {"Ag": {"Vzz_1e21_V_per_m2": 2.94, "asymmetry": 0.56, "Vzz_axis": "at 33° to its shortest bond (to Se)"}, "Pb": {"Vzz_1e21_V_per_m2": -4.94, "asymmetry": 0.67}, "Pu": {"Vzz_1e21_V_per_m2": null}, "Se1": {"Vzz_1e21_V_per_m2": 10.4, "asymmetry": 0.29}, "Se2": {"Vzz_1e21_V_per_m2": -6.8, "asymmetry": 0.35}, "Se3": {"Vzz_1e21_V_per_m2": -11.1, "asymmetry": 0.36}}}, "ground_state": {"method": "r²SCAN+rVV10", "program": "dft", "energy_above_hull_meV_per_atom": 45, "magnetic_order": "ferromagnetic", "kind_of_order_is_decided_in_this_method": false}, "notes_on_the_results": {"notes": ["In 10²¹ V/m², Vzz comes out as +14.5 (asymmetry 0.92) at Pu. That isn't given as a value, since the f shell may be partly filled, and this calculation can't be relied on for which of its orbitals are filled.", "By Löwdin's projections, Ag's d orbitals hold 9.85 electrons, and dxy + dx²−y² − (dxz + dyz)/2 − dz² is +0.01, with z along the axis of Vzz. These counts move charge from anions to cations, so they compare only between sites with like neighbours, and to about 0.03 electron. A positive imbalance makes Vzz more positive, but uneven p orbitals, which aren't counted, often outweigh it.", "Where the asymmetry is near 1, Vzz's sign and axis say little.", "The remaining notes are on the crystal's structure and ground state.", "The ground state's moments on plutonium are the spins alone, without the orbital moments that spin–orbit coupling brings. The real moments on plutonium, and their order, may be quite different, or they may vanish.", "The magnetic order is undecided, since the lowest states are too close to rank with confidence.", "The gap depends on the order: in r²SCAN+rVV10 and on the same k-points, another state, with opposed spins and no net moment, has a gap that is 0.37 eV wider."]}, "run_times": {"this_property": ["r²SCAN+rVV10 single point with electric field gradients (12 atoms, 144 k-points, spin-polarised): 2.0 min on 16 vCPUs (Intel Xeon).", "r²SCAN+rVV10 single point (12 atoms, 144 k-points, spin-polarised): 1.7 min on 16 vCPUs (Intel Xeon).", "Together these used 60 vCPU-minutes."]}}